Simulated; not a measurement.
{"material": "amorphous Zr₈₄Ti₁₆ oxide", "family": "amorphous high-κ oxides", "design": {"base": "Zr", "second": "Ti", "second_percent": 16, "third": null, "third_percent": 0, "fourth": null, "fourth_percent": 0, "nitrogen": 0}, "nominal_atomic_percent": {"O": 66.67, "Ti": 5.33, "Zr": 28.0}, "method": "One cell of this glass, which learned potentials quenched from the melt and DFT then relaxed. One cell's values scatter about the glass's. Springs kept the hot anions from pairing. So fast a quench leaves more disorder than a real glass has, and the composition may really crystallise or unmix. VASP then calculated the cells in r²SCAN+rVV10 at one k-point, without spin. A cell counts as relaxed if no force is over 0.15 eV/Å. A learned potential proposes how the ions follow a strain or a field, and directions in which it slides are pinned. That can leave one cell's modulus a fifth too high. The moduli are Voigt's averages, an upper bound. Neighbours are counted within 1.32 times the cation's usual distance to its three nearest anions, and their means are over the cations. The mean bond length averages each kind of bond's median. The formation energy is from the elements' crystals and molecules, whose runs had their own cutoff and k-meshes, with no correction. The electrons' responses are plain r²SCAN's. The spectrum is of independent electrons on a finer mesh, with the empty bands raised by HSE06's shift. Tauc's line is fitted where α is 30,000 to 200,000 per cm, and no gap is given where it ends well below the cells' lowest transitions. The index is at 633 nm, from ε∞ in a finite field, with that spectrum's dispersion.", "check_against_measurements": {"summary": "Against measurements on dense films and bulk glasses of oxides and oxynitrides, this method's mean error, and its root-mean-square error in a change, were: density 1% low and 5% (45 cases); Young's modulus 18% low and 21% (29 cases); index 1% high and 3% (34 cases); dielectric constant κ 3% low and 37% (76 cases); Tauc gap 13% low and 23% (31 cases, and 1 with no value). Over amorphous materials of all sorts, they were 1% high and 2% for 50 bond lengths, and 1% high and 13% for 53 coordination numbers. No formation energy or thermal conductivity was compared.", "properties": {"density": {"bar": "met", "least_change_taken_as_resolved": "12%"}, "Young's modulus": {"bar": "missed, with an error in a change of 21% (23% among films), against a bar of 11% and 64% for predicting no change", "least_change_taken_as_resolved": "26%"}, "refractive index": {"bar": "missed, with an error in a change of 4.1% among films, against a bar of 3.5% and 19% for predicting no change", "least_change_taken_as_resolved": "7%"}, "dielectric constant κ": {"bar": "missed, with an error in a change of 37% (45% among films), against a bar of 15% and 90% for predicting no change", "least_change_taken_as_resolved": "57%"}, "Tauc gap": {"bar": "missed, with an error in a change of 23%, against a bar of 9% and 39% for predicting no change", "least_change_taken_as_resolved": "26%"}, "mean bond length": {"bar": "missed, with an error in a change of 2.7% among films, against a bar of 2% and 22% for predicting no change", "least_change_taken_as_resolved": "4%"}, "mean coordination number": {"bar": "missed, with an error in a change of 13% (15% among films), against a bar of 10% and 69% for predicting no change", "least_change_taken_as_resolved": "17%"}}}, "known_limit": "In the comparison with measurements, five of nine films with much La or Zr had a calculated κ of 1.6 to 1.8 times the measured one, though two of LaLuO₃ had a third too little. So a rise in κ that comes from adding either may not be real.", "atoms_in_the_cell": {"O": 66, "Ti": 5, "Zr": 28}, "density_g_per_cm3": 5.159, "youngs_modulus_gpa": 126.313, "mean_coordination": 6.333, "mean_bond_length_angstrom": 2.096, "formation_energy_ev_per_atom": -3.59, "static_dielectric_constant": 22.931, "refractive_index": 2.197, "tauc_gap_ev": 4.399, "bulk_modulus_gpa": 129.723, "shear_modulus_gpa": 47.212, "electronic_dielectric_constant": 4.646, "hse06_gap_between_levels_at_gamma_ev": 4.467, "failures": [], "structure_from_the_learned_potential": {"cubic_cell_side_angstrom": 10.736, "positions_angstrom": {"O": [[8.03, 3.989, 0.429], [4.904, 4.553, 0.02], [8.075, 1.135, 0.867], [0.837, 7.598, 1.508], [6.563, 4.225, 5.329], [6.979, 6.321, 0.237], [10.419, 1.394, 6.504], [3.58, 10.11, 5.037], [1.124, 9.257, 6.427], [9.46, 6.414, 7.496], [1.605, 2.33, 2.866], [10.351, 0.111, 1.444], [6.817, 1.144, 3.469], [4.183, 7.375, 4.081], [10.018, 10.083, 8.076], [9.68, 4.029, 6.071], [5.4, 1.777, 5.599], [4.695, 0.435, 10.708], [9.845, 2.35, 8.902], [4.594, 7.294, 6.517], [1.974, 6.612, 6.558], [10.399, 2.807, 0.613], [4.594, 10.233, 2.516], [2.228, 8.793, 10.157], [8.355, 4.664, 8.858], [4.092, 4.393, 5.705], [0.47, 4.757, 9.089], [9.022, 8.648, 6.286], [6.1, 5.089, 7.962], [7.866, 0.612, 8.853], [0.72, 0.486, 9.912], [7.214, 6.615, 5.824], [6.703, 9.245, 1.378], [4.075, 2.246, 3.356], [7.507, 2.842, 7.121], [9.47, 9.418, 3.929], [1.954, 0.823, 7.776], [10.066, 6.438, 4.978], [7.307, 8.103, 8.354], [2.408, 2.525, 10.404], [6.173, 2.903, 9.296], [9.908, 4.601, 2.54], [2.437, 1.881, 5.28], [9.35, 7.185, 2.646], [1.421, 7.92, 3.955], [6.679, 9.238, 4.521], [6.83, 6.794, 3.234], [8.194, 0.435, 5.979], [2.205, 10.481, 1.717], [4.07, 2.224, 8.091], [0.287, 7.859, 8.775], [1.146, 4.589, 4.698], [3.377, 9.445, 7.634], [5.147, 8.66, 9.744], [5.549, 2.439, 1.378], [8.92, 8.971, 10.206], [0.941, 10.644, 4.102], [4.358, 7.687, 1.392], [4.767, 4.778, 3.213], [9.808, 5.872, 0.224], [2.291, 5.196, 2.513], [7.513, 3.924, 2.85], [9.671, 2.009, 3.824], [2.589, 5.931, 10.57], [5.662, 10.409, 6.86], [1.33, 3.543, 7.015]], "Ti": [[9.692, 4.225, 10.054], [9.224, 8.232, 8.056], [8.663, 1.546, 7.572], [6.614, 0.211, 5.273], [6.678, 4.578, 9.806]], "Zr": [[0.43, 6.095, 3.246], [9.388, 0.221, 10.173], [0.45, 5.429, 6.758], [8.954, 2.635, 2.138], [5.475, 3.309, 7.125], [2.972, 3.857, 3.996], [1.17, 1.502, 1.058], [5.377, 5.976, 5.092], [2.679, 8.149, 5.563], [10.255, 10.226, 5.692], [8.062, 4.979, 6.801], [5.346, 8.646, 7.715], [1.152, 2.472, 8.623], [0.859, 6.808, 10.4], [4.499, 2.482, 10.343], [3.642, 0.663, 6.688], [6.248, 0.602, 1.541], [0.302, 9.311, 2.631], [2.876, 0.591, 3.58], [5.938, 3.027, 3.728], [8.48, 7.662, 4.511], [7.045, 8.204, 10.422], [1.369, 9.677, 8.488], [0.312, 2.674, 5.096], [3.732, 9.428, 0.488], [3.834, 5.732, 1.302], [5.514, 8.444, 3.034], [8.232, 5.644, 1.842]]}}, "structure_relaxed_by_dft": {"cubic_cell_side_angstrom": 10.741, "positions_angstrom": {"O": [[8.037, 3.977, 0.425], [4.901, 4.539, 0.019], [8.07, 1.127, 0.868], [0.816, 7.603, 1.5], [6.579, 4.239, 5.34], [6.98, 6.32, 0.238], [10.433, 1.398, 6.525], [3.591, 10.12, 5.039], [1.124, 9.266, 6.424], [9.444, 6.419, 7.522], [1.636, 2.335, 2.851], [10.36, 0.138, 1.449], [6.825, 1.15, 3.486], [4.167, 7.382, 4.065], [10.016, 10.094, 8.077], [9.692, 4.023, 6.095], [5.413, 1.787, 5.627], [4.71, 0.43, 10.71], [9.847, 2.354, 8.899], [4.593, 7.307, 6.488], [1.97, 6.613, 6.547], [10.405, 2.791, 0.603], [4.594, 10.241, 2.521], [2.234, 8.811, 10.149], [8.355, 4.647, 8.86], [4.109, 4.392, 5.696], [0.45, 4.792, 9.093], [9.05, 8.65, 6.279], [6.108, 5.115, 7.973], [7.859, 0.627, 8.847], [0.719, 0.49, 9.909], [7.214, 6.632, 5.832], [6.687, 9.246, 1.383], [4.098, 2.23, 3.393], [7.505, 2.856, 7.13], [9.482, 9.418, 3.919], [1.963, 0.812, 7.762], [10.062, 6.428, 4.999], [7.311, 8.131, 8.359], [2.412, 2.509, 10.393], [6.167, 2.915, 9.283], [9.916, 4.586, 2.53], [2.436, 1.885, 5.287], [9.35, 7.163, 2.663], [1.407, 7.92, 3.954], [6.684, 9.241, 4.532], [6.817, 6.794, 3.245], [8.202, 0.435, 5.982], [2.207, 10.484, 1.714], [4.059, 2.234, 8.089], [0.283, 7.872, 8.771], [1.14, 4.587, 4.702], [3.387, 9.447, 7.631], [5.159, 8.668, 9.748], [5.541, 2.432, 1.378], [8.923, 8.995, 10.225], [0.952, 10.648, 4.105], [4.362, 7.688, 1.391], [4.773, 4.771, 3.204], [9.797, 5.863, 0.229], [2.291, 5.202, 2.527], [7.52, 3.914, 2.847], [9.689, 2.004, 3.843], [2.585, 5.947, 10.59], [5.673, 10.415, 6.865], [1.332, 3.549, 7.023]], "Ti": [[9.689, 4.211, 10.058], [9.225, 8.242, 8.048], [8.66, 1.562, 7.569], [6.615, 0.21, 5.28], [6.688, 4.584, 9.816]], "Zr": [[0.428, 6.087, 3.261], [9.384, 0.24, 10.177], [0.45, 5.429, 6.794], [8.976, 2.631, 2.149], [5.467, 3.337, 7.134], [2.97, 3.848, 3.994], [1.186, 1.493, 1.047], [5.385, 5.991, 5.077], [2.679, 8.152, 5.562], [10.267, 10.244, 5.683], [8.066, 4.985, 6.799], [5.345, 8.643, 7.714], [1.162, 2.441, 8.611], [0.837, 6.801, 10.398], [4.504, 2.47, 10.329], [3.659, 0.672, 6.688], [6.248, 0.603, 1.562], [0.306, 9.314, 2.617], [2.882, 0.585, 3.579], [5.944, 3.036, 3.753], [8.484, 7.667, 4.516], [7.053, 8.213, 10.431], [1.371, 9.684, 8.488], [0.332, 2.676, 5.117], [3.742, 9.423, 0.48], [3.839, 5.727, 1.306], [5.51, 8.448, 3.037], [8.228, 5.636, 1.852]]}}, "run_times": ["melt and quench on the learned potential PET-MAD-S 1.6 (with VASP's single points, to correct its pressure), 6 runs (99 to 102 atoms): 6,944 to 9,724 s each on 4 vCPUs (AMD EPYC).", "r²SCAN+rVV10 relaxation in VASP, 6 runs (99 to 102 atoms): 445 to 1,026 s each on 16 vCPUs (AMD EPYC, Intel Xeon).", "r²SCAN response to a field in VASP, 4 runs (99 to 102 atoms): 1,269 to 2,412 s each on 16 vCPUs (AMD EPYC, Intel Xeon).", "r²SCAN+rVV10 force constants in VASP, 4 runs (99 to 102 atoms): 513 to 1,324 s each on 16 vCPUs (AMD EPYC, Intel Xeon).", "r²SCAN+rVV10 elastic constants in VASP, 6 runs (99 to 102 atoms): 853 to 1,473 s each on 16 vCPUs (AMD EPYC, Intel Xeon).", "HSE06 levels in VASP, 4 runs (99 to 102 atoms): 296 to 353 s each on 16 vCPUs (AMD EPYC).", "r²SCAN optical spectrum in VASP, 4 runs (99 to 102 atoms): 637 to 1,588 s each on 16 vCPUs (AMD EPYC, Intel Xeon)."]}